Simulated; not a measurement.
{"formula": "CaNi2Al2", "space_group": "P4/nmm", "property": "orbital make-up of the electronic states", "method": {"name": "r²SCAN, with Löwdin's projections of the states", "program": "our DFT code", "known_error": "In our tests on 61 crystals, our DFT code and VASP agreed within 0.05 eV on a centre and 1 point on a share nine times in ten, but another choice of orbitals often changes a share by 10 to 60% of itself, and typically moves a centre by 0.1 eV, or by 0.3 for an early metal's d and 0.7 for a metal's p."}, "notes": ["Our DFT code projects the states on free atoms' orbitals, made orthogonal by Löwdin's method, and our own script averages over energy, so counts and shares are approximate.", "A shell's centre is the mean energy of the middle 80% of its filled states, over all its element's atoms, and its marks are the means around their 10% and 90% points. Its count includes its share of the bonds, so a formally empty shell has one too.", "Energies are from the Fermi level, and states are counted down to −12 eV, or −17 for Al 3p. A shell may have gaps between its marks, so its centre is a mean and needn't be a level. Weight in a distant band can pull a mark far out, and the centre too.", "Densities of states are of both spins, and are converged to about 5%, except beside narrow peaks and in dips. Those at the Fermi level are averaged over about 0.1 eV, so beside a steep edge they take in its tail.", "The rest of the states lies in shells that aren't named, such as most elements' outer s, or in no orbital, as between the atoms. Most metals' empty p shells aren't projected on, so their neighbours' counts and shares take in part of that weight.", "The empty d shell of Ca is projected on for the shares, and not for the counts.", "The d shell of Ca is wide enough to take in part of the neighbours' states, so its weight at the Fermi level can be too high."], "structure": {"origin_choice": 2, "cell": {"a": 4.173, "c": 9.577}, "sites": [["Ca", "2c", 0.25, 0.25, 0.2406], ["Ni", "2a", 0.75, 0.25, 0], ["Ni", "2c", 0.25, 0.25, 0.6305], ["Al", "2b", 0.75, 0.25, 0.5], ["Al", "2c", 0.25, 0.25, 0.8825]], "relaxed_in": "r²SCAN", "starting_structure": "a calculated one from the Alexandria database"}, "values": {"filled_shells": {"Ni 3d": {"electrons_per_atom": 9.0, "centre_eV": -1.98, "lower_mark_eV": -3.0, "upper_mark_eV": -1.2}, "Al 3p": {"electrons_per_atom": 2.5, "centre_eV": -2.84, "lower_mark_eV": -6.0, "upper_mark_eV": -0.5}}, "states_at_the_fermi_level_per_eV_per_atom": 0.56, "mean_states_per_eV_per_atom_in_ranges_from_the_fermi_level": {"−1.5 to 0 eV": 0.62, "−0.3 to 0 eV": 0.6, "0 to 0.3 eV": 0.54, "0 to 1.5 eV": 0.48}, "shares_at_the_fermi_level_percent": {"Ni 3d": 39, "Al 3p": 34, "Ca 3d": 13, "the rest": 14}, "states_at_the_fermi_level_per_eV_per_atom_of_its_element": {"Ca 3d": 0.36, "Ni 3d": 0.55, "Al 3p": 0.47}}, "ground_state": {"method": "r²SCAN", "program": "our DFT code", "energy_above_hull_meV_per_atom": 128, "magnetic_order": "none"}, "notes_on_the_results": {"notes": ["Within 1.5 eV of the Fermi level the density of states, per eV and atom and averaged over about 0.1 eV, is highest (2.07) at the lower end of that range. Within 1.5 eV of the Fermi level it is lowest (0.35) at +1.35 eV."]}, "run_times": {"this_property": ["Our DFT code, r²SCAN single point with density of states, 2 runs (10 atoms, 324 k-points, 1,792-point k-mesh for the density of states): 9 to 21 s each on 16 vCPUs.", "Of these, the runs added for the analysis of the shells (methods run: r²SCAN) used 5.6 vCPU-minutes.", "Of these, the runs added for the analysis of the Fermi level (methods run: r²SCAN) used 2.4 vCPU-minutes.", "A calculation may also rest on runs that weren't added for it."]}}